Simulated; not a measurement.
{"material": "amorphous Sb₃₂S₆₈", "nominal_atomic_percent": {"S": 68.0, "Sb": 32.0}, "how_its_cells_were_made": "A learned potential (a NEP) cooled 6 melts of about 100 atoms (starting temperature 1200 K) at 0.7 K/ps, under 0.3 GPa, and another, PET-MAD, annealed them. VASP, in r²SCAN+rVV10 without spin, then relaxed each glass's atoms and volume at 0 K. The melts were cooled under a load, which was chosen to bring six trial glasses near their measured densities. So fast a quench leaves more disorder than a real glass has, and the composition may really crystallise or unmix.", "cell": "Number 3 of 6. One cell's values scatter about the glass's.", "atoms_in_the_cell": {"S": 68, "Sb": 32}, "structure": {"method": "A learned potential's quench, last relaxed in r²SCAN+rVV10 by our DFT code.", "cubic_cell_side_angstrom": 13.826, "positions_angstrom": {"S": [[10.08, 12.43, 11.89], [9.07, 1.07, 6.61], [7.35, 8.9, 11.43], [8.39, 12.41, 2.56], [4.34, 0.02, 12.61], [4.79, 3.62, 2.51], [13.11, 8.89, 0.76], [5.85, 10.28, 11.72], [5.11, 0.61, 6.54], [4.98, 12.76, 3.45], [2.39, 12.28, 8.39], [1.9, 1.99, 7.55], [2.67, 6.06, 0.14], [12.8, 10.94, 6.25], [13.23, 4.64, 5.08], [7.75, 13.39, 0.84], [8.56, 13.2, 7.54], [2.94, 4.96, 5.58], [1.56, 4.14, 10.65], [10.73, 9.18, 10.42], [11.06, 1.16, 0.53], [12.51, 2.94, 8.58], [8.01, 5.47, 8.69], [6.4, 2.89, 11.35], [5.7, 7.77, 0.85], [11.13, 6.07, 1.85], [3.72, 11.05, 0.36], [2.38, 8.52, 2.66], [9.4, 1.63, 11.04], [1.18, 0.83, 10.99], [2.14, 11.88, 1.28], [8.26, 6.02, 13.58], [6.85, 1.39, 1.24], [2.0, 2.04, 3.71], [0.01, 8.16, 12.78], [9.37, 9.23, 0.8], [13.26, 7.8, 7.85], [5.59, 3.01, 4.25], [10.75, 3.98, 8.8], [9.34, 9.96, 4.68], [2.98, 6.86, 8.43], [11.81, 4.39, 12.5], [8.43, 8.85, 7.82], [5.79, 0.14, 9.51], [3.27, 3.06, 13.43], [13.32, 8.01, 4.37], [8.62, 4.03, 0.01], [4.38, 9.83, 10.32], [12.52, 1.04, 12.97], [1.94, 12.97, 5.08], [12.01, 11.18, 2.79], [6.01, 6.75, 6.17], [1.67, 9.29, 12.52], [0.59, 12.29, 13.79], [10.25, 12.04, 7.77], [5.26, 10.15, 8.49], [13.3, 6.55, 9.5], [13.51, 3.4, 1.63], [4.91, 5.88, 11.17], [4.8, 3.8, 8.21], [7.71, 6.22, 3.2], [12.56, 0.87, 4.6], [5.89, 9.54, 4.21], [9.96, 3.11, 3.26], [7.38, 12.05, 6.16], [10.05, 6.38, 5.74], [2.34, 9.39, 6.04], [13.38, 11.59, 10.41]], "Sb": [[11.42, 2.98, 5.23], [10.09, 6.68, 8.16], [6.29, 10.99, 2.28], [9.71, 4.09, 11.26], [3.39, 1.96, 11.1], [1.68, 12.31, 11.5], [10.7, 9.0, 2.91], [0.3, 10.39, 4.25], [3.37, 8.44, 0.48], [11.46, 0.34, 10.77], [6.68, 0.46, 11.78], [7.87, 5.23, 5.47], [1.47, 4.42, 3.69], [1.61, 8.94, 8.35], [4.25, 1.34, 1.23], [8.66, 10.36, 9.82], [3.66, 11.59, 6.39], [11.04, 3.69, 1.04], [0.63, 4.59, 8.33], [10.49, 7.24, 13.58], [6.72, 2.35, 8.87], [13.82, 1.14, 2.5], [0.72, 13.6, 7.09], [6.39, 7.54, 8.51], [6.78, 0.21, 4.69], [3.85, 2.76, 6.23], [5.49, 7.22, 3.46], [0.29, 7.12, 2.26], [2.52, 6.43, 10.85], [11.78, 10.68, 12.09], [10.81, 11.91, 5.07], [4.94, 5.19, 13.51]]}}, "density": {"method": "The volume that VASP's r²SCAN+rVV10 gave after the learned potential's quench.", "known_error": "It was about 4% under the measured density in 32 chalcogenide glasses and films.", "g_per_cm3": 3.82}, "thermal_conductivity": {"method": "Calculated by the harmonic theory of Allen and Feldman, in r²SCAN+rVV10 without spin, by our plane-wave PAW DFT code. That relaxed the cell's atoms again at its volume, to 0.003 eV/Å, and found its force constants by perturbation theory, at 300 eV and Γ. They were interpolated to 4×4×4 wavevectors, with the long-ranged forces of the Born charges. A mode's diffusivity sums its couplings to the others by the heat flux, and we gave that sum's delta function a Gaussian's standard deviation of 0.5 meV, which is four spacings of the lower half of the modes. The modes have Bose–Einstein statistics, and the structure is frozen at every temperature. Anharmonicity, the long free paths of sound waves, any electrons' heat and a film's interfaces are left out.", "known_error": "It usually reads low, and it failed its check on changes. For about 35 chalcogenide glasses and films at room temperature, it gave a median of about 0.75 of the measured value, and 0.6 to 1.15 for eight in ten. Most bulk selenides read about 0.7, as did Ge₂Sb₂Te₅, the best-measured film, while one laboratory's films and two Te-rich glasses mostly read high. It followed the changes among bulk Ge–Ga–Se glasses, but among like tellurides it did worse than assuming none. Other temperatures are unchecked, and many such glasses soften or crystallise below 600 K.", "at_300_k_w_per_m_k": 0.2, "along_x_y_and_z_at_300_k_w_per_m_k": [0.195, 0.208, 0.197], "by_temperature_w_per_m_k": {"100 K": 0.16, "150 K": 0.181, "200 K": 0.191, "250 K": 0.197, "300 K": 0.2, "400 K": 0.204, "500 K": 0.205, "600 K": 0.206}}, "run_times": ["r²SCAN+rVV10 relaxation, perturbation theory with a field and Allen–Feldman sums in our DFT code (100 atoms): 609 s on 16 vCPUs (AMD EPYC)."]}